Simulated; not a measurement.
{"formula": "AcCuAsH", "space_group": "P3m1", "property": "refractive index and optical absorption", "method": {"name": "r²SCAN by independent particles, moved to HSE06's gap, without excitons, local fields, phonons or spin–orbit coupling", "program": "dft", "known_error": "In our tests on 54 crystals with direct gaps over 1.2 eV, it missed the refractive index measured below the gap by 3% on average, while Abbe numbers were about a quarter too high, and absorption near the edge was often only half the measured."}, "notes": ["The onsets share the error of HSE06's gap. In our tests on 80 compounds of Cu or Ag, HSE06 missed the measured gap by 0.35 eV on average, and was usually too narrow."], "caution": "The crystal's structure or ground state is in some doubt; see the notes after the results.", "values": {"refractive_index_at_long_wavelengths": 3.52, "electronic_permittivity": 12.4, "refractive_index_at_589_nm": 4.86, "refractive_index_at_589_nm_by_polarisation": {"across c": 4.56, "along c": 5.4}, "birefringence_at_long_wavelengths": 0.033, "birefringence_at_589_nm": 0.839, "abbe_number": null, "onset_of_direct_absorption_at_1_per_μm_eV": 1.6, "onset_above_band_gap_eV": 0.78, "onset_of_direct_absorption_at_10_per_μm_eV": 2.16, "direct_absorption_at_589_nm_per_μm": 5.5, "efficiency_of_an_ideal_solar_cell_0.5_μm_thick_by_direct_absorption_percent": 12.1}, "structure": {"cell": {"a": 4.286, "c": 4.54}, "sites": [["Ac", "1a", 0, 0, 0], ["Cu", "1b", "1/3", "2/3", 0.4551], ["As", "1c", "2/3", "1/3", 0.5281], ["H", "1b", "1/3", "2/3", 0.0774]], "relaxed_in": "r²SCAN", "starting_structure": "a calculated one from the Alexandria database"}, "ground_state": {"method": "r²SCAN", "program": "dft", "energy_above_hull_meV_per_atom": 0, "magnetic_order": "none"}, "notes_on_the_results": {"notes": ["Every transition is moved up by 0.50 eV, which makes the least direct gap 1.59 eV, as in HSE06. The band gap in HSE06 is 0.82 eV, and without phonons nothing is absorbed between the two.", "The transition across r²SCAN's least direct gap, at Γ, is allowed: its Kane energy 2|p|²/m is 3.35 eV, as a mean over polarisations (5.0 across c and 0.00 along c). That is summed over the 2 transitions within about 0.03 eV of the lowest.", "Some polarisation reaches 1 per μm at 1.59 eV, and at 1.97 eV all of them do, a spread of 0.38 eV. By axis, it is first reached at 1.59 eV across c and 1.97 eV along c.", "Up to 9 eV, the mean ε₂, smoothed by 0.1 eV, has peaks of 16 at 2.4 eV and 15 at 3.6 eV.", "Light of 589 nm lies above the direct gap, so the index there is the real part of a complex one, which we haven't tested and which can change fast with the wavelength. The mean index doesn't rise from 656 nm to 486, where it is 4.31 and 4.23, so it has no Abbe number.", "Sunlight (AM1.5G) offers 53.1 mA/cm² above the band gap of 0.82 eV, of which a film 500 nm thick on a mirror, with no reflection at its front, absorbs 25.4 by direct transitions. With only the radiative loss of a perfect absorber with that gap, a film's efficiency would be 12.1%. With so indirect a gap a real film also absorbs with a phonon's help, as silicon does, and could be far more efficient.", "The remaining notes are on the crystal's structure and ground state.", "In r²SCAN, a gap as narrow as this crystal's is often half the real one, or less."]}, "run_times": {"this_property": ["HSE06 single point with band energies (4 atoms, 243 k-points, bands at 1 k-point): 16 s on 16 vCPUs (Intel Xeon).", "HSE06 single point (4 atoms, 243 k-points): 16 s on 16 vCPUs (Intel Xeon).", "r²SCAN single point with independent-particle optics, 2 runs (4 atoms, 486 k-points): 29 s (1 k-point for the optics, 19 empty bands) and 13 min (28 empty bands, k·p interpolation between the k-points) on 4 vCPUs (Intel Xeon).", "Together these used 62 vCPU-minutes."]}}